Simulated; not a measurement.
{"series": "Ions by the loss of X from Al(OEt)X2, in the gas", "what_changes": "the ligand X", "about": "These values are gathered from the members' own records, and the series may have further members that aren't given here. A pair of members is compared in the methods that have both. The methods disagree on it if two put it in opposite orders, each by more than any stated margin, and it's otherwise too close to tell if one is within that margin. Signs are counted likewise. A percentage is null where the mean size is within the margin. Agreement between methods doesn't show that they're right.", "quantities": [{"quantity": "the threshold at 0 K of dissociative attachment, with the electron on what is lost, in eV", "methods_and_checks": ["A threshold is the least energy that an electron has to bring for the parts at rest, with no barrier or resonance calculated, and a negative one means that the step gives out energy. Single points in PySCF, in a triple-zeta basis with diffuse functions (quadruple zeta for CCSD(T)), on ωB97X-D3(BJ) structures, with a shared spin–orbit shift and, unless the value is vertical, zero-point energy. A member may never have been made. Each ion has the lowest form that any start reached. Other isomers weren't searched for, and may lie lower. Thresholds of attachment aren't checked against measurements."], "members": [{"member": "e⁻ + AlH2(OEt) → AlH(OEt) + H⁻ (X = H)", "ωB97M-V": 2.89, "PBE0-D3(BJ)": 2.79, "r²SCAN-D4": 2.72, "B2GP-PLYP-D3(BJ)": 3.0, "CCSD(T)": 2.88}, {"member": "e⁻ + AlMe2(OEt) → AlMe(OEt) + CH3⁻ (X = Me)", "ωB97M-V": 3.57, "PBE0-D3(BJ)": 3.44, "r²SCAN-D4": 3.37, "B2GP-PLYP-D3(BJ)": 3.49, "CCSD(T)": 3.47}, {"member": "e⁻ + AlCl2(OEt) → AlCl(OEt) + Cl⁻ (X = Cl)", "ωB97M-V": 1.53, "PBE0-D3(BJ)": 1.38, "r²SCAN-D4": 1.38, "B2GP-PLYP-D3(BJ)": 1.46, "CCSD(T)": 1.52}], "agreement": {"margin": 0.05, "all methods": {"on_each_member's_sign": {"agree": 3, "disagree": 0}, "on_each_pair's_order": {"agree": 3, "disagree": 0}}, "PBE0-D3(BJ) against ωB97M-V": {"on_each_member's_sign": {"agree": 3, "disagree": 0}, "on_each_pair's_order": {"agree": 3, "disagree": 0}, "mean_difference": -0.127, "mean_absolute_difference_as_percent_of_the_mean_size": 4.8, "mean_absolute_difference_in_changes_between_members_as_percent_of_their_mean_size": 2.5}, "r²SCAN-D4 against ωB97M-V": {"on_each_member's_sign": {"agree": 3, "disagree": 0}, "on_each_pair's_order": {"agree": 3, "disagree": 0}, "mean_difference": -0.173, "mean_absolute_difference_as_percent_of_the_mean_size": 6.5, "mean_absolute_difference_in_changes_between_members_as_percent_of_their_mean_size": 2.5}, "B2GP-PLYP-D3(BJ) against ωB97M-V": {"on_each_member's_sign": {"agree": 3, "disagree": 0}, "on_each_pair's_order": {"agree": 3, "disagree": 0}, "mean_difference": -0.0133, "mean_absolute_difference_as_percent_of_the_mean_size": 3.3, "mean_absolute_difference_in_changes_between_members_as_percent_of_their_mean_size": 9.3}, "CCSD(T) against ωB97M-V": {"on_each_member's_sign": {"agree": 3, "disagree": 0}, "on_each_pair's_order": {"agree": 3, "disagree": 0}, "mean_difference": -0.04, "mean_absolute_difference_as_percent_of_the_mean_size": 1.5, "mean_absolute_difference_in_changes_between_members_as_percent_of_their_mean_size": 4.4}}}, {"quantity": "the threshold at 0 K of dissociative ionisation, in eV", "methods_and_checks": ["A threshold is the least energy that an electron has to bring for the parts at rest, with no barrier or resonance calculated, and a negative one means that the step gives out energy. Single points in PySCF, in a triple-zeta basis with diffuse functions (quadruple zeta for CCSD(T)), on ωB97X-D3(BJ) structures, with a shared spin–orbit shift and, unless the value is vertical, zero-point energy. A member may never have been made. Each ion has the lowest form that any start reached. Other isomers weren't searched for, and may lie lower. The check that follows covers only the members that are marked as within it. On 16 measured thresholds of dissociative ionisation (of halomethanes, three hydrides and three carbonyls), ωB97M-V is off by a mean of 0.25 eV (2.1%), which passes the limit of 3% that was set beforehand, as do its trends."], "members": [{"member": "e⁻ + AlH2(OEt) → AlH(OEt)⁺ + H + 2 e⁻ (X = H)", "ωB97M-V": 10.27, "PBE0-D3(BJ)": 10.23, "r²SCAN-D4": 10.31, "B2GP-PLYP-D3(BJ)": 10.2, "CCSD(T)": 10.32}, {"member": "e⁻ + AlMe2(OEt) → AlMe(OEt)⁺ + CH3 + 2 e⁻ (X = Me)", "ωB97M-V": 9.81, "PBE0-D3(BJ)": 9.77, "r²SCAN-D4": 9.69, "B2GP-PLYP-D3(BJ)": 9.7, "CCSD(T)": 9.84}, {"member": "e⁻ + AlCl2(OEt) → AlCl(OEt)⁺ + Cl + 2 e⁻ (X = Cl)", "ωB97M-V": 12.18, "PBE0-D3(BJ)": 12.13, "r²SCAN-D4": 12.19, "B2GP-PLYP-D3(BJ)": 12.2, "CCSD(T)": 12.26}], "agreement": {"margin": 0.05, "all methods": {"on_each_member's_sign": {"agree": 3, "disagree": 0}, "on_each_pair's_order": {"agree": 3, "disagree": 0}}, "PBE0-D3(BJ) against ωB97M-V": {"on_each_member's_sign": {"agree": 3, "disagree": 0}, "on_each_pair's_order": {"agree": 3, "disagree": 0}, "mean_difference": -0.0433, "mean_absolute_difference_as_percent_of_the_mean_size": 0.4, "mean_absolute_difference_in_changes_between_members_as_percent_of_their_mean_size": 0.4}, "r²SCAN-D4 against ωB97M-V": {"on_each_member's_sign": {"agree": 3, "disagree": 0}, "on_each_pair's_order": {"agree": 3, "disagree": 0}, "mean_difference": -0.0233, "mean_absolute_difference_as_percent_of_the_mean_size": 0.5, "mean_absolute_difference_in_changes_between_members_as_percent_of_their_mean_size": 6.8}, "B2GP-PLYP-D3(BJ) against ωB97M-V": {"on_each_member's_sign": {"agree": 3, "disagree": 0}, "on_each_pair's_order": {"agree": 3, "disagree": 0}, "mean_difference": -0.0533, "mean_absolute_difference_as_percent_of_the_mean_size": 0.6, "mean_absolute_difference_in_changes_between_members_as_percent_of_their_mean_size": 5.5}, "CCSD(T) against ωB97M-V": {"on_each_member's_sign": {"agree": 3, "disagree": 0}, "on_each_pair's_order": {"agree": 3, "disagree": 0}, "mean_difference": 0.0533, "mean_absolute_difference_as_percent_of_the_mean_size": 0.5, "mean_absolute_difference_in_changes_between_members_as_percent_of_their_mean_size": 2.1}}}, {"quantity": "the threshold at 0 K of dissociative attachment, with the electron on what remains, in eV", "methods_and_checks": ["A threshold is the least energy that an electron has to bring for the parts at rest, with no barrier or resonance calculated, and a negative one means that the step gives out energy. Single points in PySCF, in a triple-zeta basis with diffuse functions (quadruple zeta for CCSD(T)), on ωB97X-D3(BJ) structures, with a shared spin–orbit shift and, unless the value is vertical, zero-point energy. A member may never have been made. Each ion has the lowest form that any start reached. Other isomers weren't searched for, and may lie lower. Thresholds of attachment aren't checked against measurements."], "members": [{"member": "e⁻ + AlH2(OEt) → AlH(OEt)⁻ + H (X = H)", "ωB97M-V": 2.42, "PBE0-D3(BJ)": 2.3, "r²SCAN-D4": 2.4, "B2GP-PLYP-D3(BJ)": 2.47, "CCSD(T)": 2.39}, {"member": "e⁻ + AlMe2(OEt) → AlMe(OEt)⁻ + CH3 (X = Me)", "ωB97M-V": 2.45, "PBE0-D3(BJ)": 2.36, "r²SCAN-D4": 2.28, "B2GP-PLYP-D3(BJ)": 2.42, "CCSD(T)": 2.34}, {"member": "e⁻ + AlCl2(OEt) → AlCl(OEt)⁻ + Cl (X = Cl)", "ωB97M-V": 3.04, "PBE0-D3(BJ)": 3.03, "r²SCAN-D4": 3.2, "B2GP-PLYP-D3(BJ)": 3.11, "CCSD(T)": 3.05}], "agreement": {"margin": 0.05, "all methods": {"on_each_member's_sign": {"agree": 3, "disagree": 0}, "on_each_pair's_order": {"agree": 2, "disagree": 1}}, "PBE0-D3(BJ) against ωB97M-V": {"on_each_member's_sign": {"agree": 3, "disagree": 0}, "on_each_pair's_order": {"agree": 2, "disagree": 0, "too_close_to_tell": 1}, "mean_difference": -0.0733, "mean_absolute_difference_as_percent_of_the_mean_size": 2.8, "mean_absolute_difference_in_changes_between_members_as_percent_of_their_mean_size": 17.7}, "r²SCAN-D4 against ωB97M-V": {"on_each_member's_sign": {"agree": 3, "disagree": 0}, "on_each_pair's_order": {"agree": 2, "disagree": 0, "too_close_to_tell": 1}, "mean_difference": -0.01, "mean_absolute_difference_as_percent_of_the_mean_size": 4.4, "mean_absolute_difference_in_changes_between_members_as_percent_of_their_mean_size": 53.2}, "B2GP-PLYP-D3(BJ) against ωB97M-V": {"on_each_member's_sign": {"agree": 3, "disagree": 0}, "on_each_pair's_order": {"agree": 2, "disagree": 0, "too_close_to_tell": 1}, "mean_difference": 0.03, "mean_absolute_difference_as_percent_of_the_mean_size": 1.9, "mean_absolute_difference_in_changes_between_members_as_percent_of_their_mean_size": 16.1}, "CCSD(T) against ωB97M-V": {"on_each_member's_sign": {"agree": 3, "disagree": 0}, "on_each_pair's_order": {"agree": 2, "disagree": 0, "too_close_to_tell": 1}, "mean_difference": -0.0433, "mean_absolute_difference_as_percent_of_the_mean_size": 1.9, "mean_absolute_difference_in_changes_between_members_as_percent_of_their_mean_size": 19.4}}}]}